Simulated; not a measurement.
{"formula": "NbNiAl", "space_group": "Imma", "property": "plasma frequency and Fermi velocity", "method": {"name": "r²SCAN", "program": "The DFT code and BoltzTraP2 26.3.1", "known_error": "In our tests on 28 metals, its plasma frequencies missed the measured ones by 13% in the median and were mostly too high, most of all in the magnets Fe and FeSn, at 1.7 and 2.6 times the measured."}, "notes": ["BoltzTraP2 interpolated the bands from 1400 irreducible k-points. The sums over the Fermi surface are at 300 K, without spin–orbit coupling. The plasma frequency is Drude's, unscreened. All electrons are taken to have one mean free path λ, which isn't calculated. Correlations that make electrons heavier are left out.", "These are the figures of the magnetic order that is given, and can change much with that order."], "caution": "The crystal's structure or ground state is in some doubt; see the notes after the results.", "structure": {"cell": {"a": 4.885, "b": 5.025, "c": 6.84}, "sites": [["Nb", "4e", 0, 0.25, 0.6247], ["Ni", "4c", 0.25, 0.25, 0.25], ["Al", "4a", 0, 0, 0]], "relaxed_in": "r²SCAN", "starting_structure": "a calculated one from the Alexandria database"}, "values": {"plasma_frequency_eV": 2.73, "rms_fermi_velocity_1e5_m_per_s": 2.95, "resistivity_times_mean_free_path_1e-16_ohm_m2": 21.6, "lowest_plasma_frequency_eV": 2.66, "highest_plasma_frequency_eV": 2.82, "resistivity_times_mean_free_path_along_best_axis_1e-16_ohm_m2": 19.8, "resistivity_times_mean_free_path_along_worst_axis_1e-16_ohm_m2": 23.6}, "ground_state": {"method": "r²SCAN", "program": "dft", "energy_above_hull_meV_per_atom": 0, "magnetic_order": "antiferromagnetic"}, "notes_on_the_results": {"notes": ["The plasma frequency is 2.82 eV along b, 2.71 along c and 2.66 along a, with a root mean square of 2.73. On their own k-mesh, these sums have 0.46 states per eV and atom at the Fermi level.", "The resistivity times λ is 19.8 × 10⁻¹⁶ Ω m² along b, 21.6 along a and 23.6 along c, with a harmonic mean of 21.6.", "The remaining notes are on the crystal's structure and ground state.", "DFT often gives a metal weak moments that the real one lacks, so this one's may not be real."]}, "run_times": {"this_property": ["r²SCAN single point with band energies, 9 runs (12 atoms, 500 k-points, spin-polarised): from 21 s (bands at 84 k-points) to 42 s (bands at 466 k-points) on 16 vCPUs (AMD EPYC), summing to 5.0 min.", "BoltzTraP2, band interpolation and Boltzmann transport, 4 runs (12 atoms): from 6 s (16 bands, 84 irreducible k-points) to 19 s (20 bands, 1,400 irreducible k-points) on 4 vCPUs (AMD EPYC), summing to 42 s.", "Together these used 83 vCPU-minutes."]}}